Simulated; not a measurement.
{"formula": "La2CuGa3Al4", "space_group": "P-4m2", "property": "plasma frequency and Fermi velocity", "method": {"name": "r²SCAN", "program": "The DFT code and BoltzTraP2 26.3.1", "known_error": "In our tests on 28 metals, its plasma frequencies missed the measured ones by 13% in the median and were mostly too high, most of all in the magnets Fe and FeSn, at 1.7 and 2.6 times the measured."}, "notes": ["BoltzTraP2 interpolated the bands from 1650 irreducible k-points. The sums over the Fermi surface are at 300 K, without spin–orbit coupling. The plasma frequency is Drude's, unscreened. All electrons are taken to have one mean free path λ, which isn't calculated. Correlations that make electrons heavier are left out."], "values": {"plasma_frequency_eV": 2.87, "rms_fermi_velocity_1e5_m_per_s": 5.02, "resistivity_times_mean_free_path_1e-16_ohm_m2": 35.5, "lowest_plasma_frequency_eV": 2.01, "highest_plasma_frequency_eV": 3.22, "resistivity_times_mean_free_path_along_best_axis_1e-16_ohm_m2": 29.3, "resistivity_times_mean_free_path_along_worst_axis_1e-16_ohm_m2": 61.4}, "structure": {"cell": {"a": 4.318, "c": 10.651}, "sites": [["La", "2g", 0, 0.5, 0.2437], ["Cu", "1a", 0, 0, 0], ["Ga", "1b", 0.5, 0.5, 0], ["Ga", "2g", 0, 0.5, 0.6396], ["Al", "1c", 0.5, 0.5, 0.5], ["Al", "1d", 0, 0, 0.5], ["Al", "2g", 0, 0.5, 0.8776]], "relaxed_in": "r²SCAN", "starting_structure": "a calculated one from the Alexandria database"}, "ground_state": {"method": "r²SCAN", "program": "dft", "energy_above_hull_meV_per_atom": 36, "magnetic_order": "none"}, "notes_on_the_results": {"notes": ["The plasma frequency is 3.22 eV in the ab plane and 2.01 along c, with a root mean square of 2.87. On their own k-mesh, these sums have 0.25 states per eV and atom at the Fermi level.", "The resistivity times λ is 29.3 × 10⁻¹⁶ Ω m² in the ab plane and 61.4 along c, with a harmonic mean of 35.5."]}, "run_times": {"this_property": ["r²SCAN single point with band energies (10 atoms, 256 k-points, bands at 50 k-points): 24 s on 4 vCPUs (AMD EPYC).", "r²SCAN single point with band energies, 8 runs (10 atoms, 256 k-points): from 12 s (bands at 115 k-points) to 49 s (bands at 1,650 k-points) on 16 vCPUs (AMD EPYC), summing to 3.0 min.", "BoltzTraP2, band interpolation and Boltzmann transport, 5 runs (10 atoms): from 4 s (4 bands, 50 irreducible k-points) to 27 s (6 bands, 1,650 irreducible k-points) on 4 vCPUs (AMD EPYC), summing to 51 s.", "Together these used 53 vCPU-minutes."]}}